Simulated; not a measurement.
{"formula": "Co3Rh2", "space_group": "C2/m", "property": "plasma frequency and Fermi velocity", "method": {"name": "r²SCAN", "program": "The DFT code and BoltzTraP2 26.3.1", "known_error": "In our tests on 28 metals, its plasma frequencies missed the measured ones by 13% in the median and were mostly too high, most of all in the magnets Fe and FeSn, at 1.7 and 2.6 times the measured."}, "notes": ["BoltzTraP2 interpolated the bands from 14672 irreducible k-points. The sums over the Fermi surface are at 300 K, without spin–orbit coupling. The plasma frequency is Drude's, unscreened. All electrons are taken to have one mean free path λ, which isn't calculated. Correlations that make electrons heavier are left out.", "These are the figures of the magnetic order that is given, and can change much with that order.", "The remaining notes are on the crystal's structure and ground state.", "r²SCAN puts the magnetic metals Cr, Fe and Co too low in energy beside many of their compounds, so one that has been made can seem unstable, most of all where that element is among its competing phases.", "r²SCAN can give a metal moments that are too large, or that the real one lacks, and can choose the wrong order."], "caution": "The crystal's structure or ground state is in some doubt; see the notes after the results.", "values": {"plasma_frequency_eV": 5.68, "rms_fermi_velocity_1e5_m_per_s": 4.27, "resistivity_times_mean_free_path_1e-16_ohm_m2": 7.68, "lowest_plasma_frequency_eV": 5.37, "highest_plasma_frequency_eV": 6.07, "resistivity_times_mean_free_path_along_best_axis_1e-16_ohm_m2": 7.4, "resistivity_times_mean_free_path_along_worst_axis_1e-16_ohm_m2": 8.23, "spin_polarisation_of_current_percent": 6}, "structure": {"cell": {"a": 8.178, "b": 3.65, "c": 5.785, "beta": 134.14}, "sites": [["Co", "2a", 0, 0, 0], ["Co", "4i", 0.2015, 0, 0.5988], ["Rh", "4i", 0.4071, 0, 0.203]], "relaxed_in": "r²SCAN", "starting_structure": "a calculated one from the Alexandria database"}, "ground_state": {"method": "r²SCAN", "program": "dft", "energy_above_hull_meV_per_atom": 49, "magnetic_order": "ferromagnetic"}, "notes_on_the_results": {"notes": ["The plasma frequency is 6.07 eV at 5° from a, 5.58 along b and 5.37 at 5° from the normal to the ab plane, with a root mean square of 5.68.", "The resistivity times λ is 7.40 × 10⁻¹⁶ Ω m² at 11° from a, 7.46 along b and 8.23 at 11° from the normal to the ab plane, with a harmonic mean of 7.68.", "The mean plasma frequency is 4.13 eV for the majority spin and 3.90 eV for the minority spin, which add in squares. In these sums the two spins have 0.13 and 0.71 states per eV and atom, with root-mean-square velocities of 7.85 and 3.19 × 10⁵ m/s. With one relaxation time, the current's spin polarisation is 6%, in favour of the majority spin.", "The remaining notes are on the crystal's structure and ground state.", "The ground state leaves out spin–orbit coupling, which is strong on Rh, and can change or remove the moments, and with them the order and any gap."]}, "run_times": {"this_property": ["r²SCAN single point with band energies, 42 runs (5 atoms, 1,440 k-points, spin-polarised): from 9 s (bands at 328 k-points) to 39 s (bands at 706 k-points) on 16 vCPUs, summing to 15 min.", "BoltzTraP2, band interpolation and Boltzmann transport, 3 runs (5 atoms, 11 bands): from 26 s (913 irreducible k-points) to 47 s (2,461 irreducible k-points) on 4 vCPUs (Intel Xeon), summing to 1.9 min.", "BoltzTraP2, band interpolation and Boltzmann transport, 2 runs (5 atoms, 12 bands): 2.3 min (7,059 irreducible k-points) and 12 min (14,672 irreducible k-points) on 32 vCPUs.", "Together these used 12 vCPU-hours."]}}